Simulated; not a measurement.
{"series": "Selective deposition: HfCl₄ [hafnium tetrachloride] on a layer of each inhibitor on bare Ta(110)", "what_changes": "the inhibitor", "about": "These values are gathered from the members' own records, and the series may have further members that aren't given here. A pair of members is compared in the methods that have both. The methods disagree on it if two put it in opposite orders, each by more than any stated margin, and it's otherwise too close to tell if one is within that margin. Signs are counted likewise. A percentage is null where the mean size is within the margin. Agreement between methods doesn't show that they're right.", "quantities": [{"quantity": "the whole precursor's adsorption energy on the full layer, in eV", "methods_and_checks": ["Plane-wave PAW DFT on slabs in the DFT code. Learned potentials proposed the structures, r²SCAN+rVV10 converged them, and any other method is a single point on those. Energies have no zero-point terms. Each member has the fastest of its searched reactions, by transition-state theory at 250 °C and 10 Pa, so the sort can change along the series. A product can fall back until its by-product leaves, or until a further step uses it up, which is assumed to take a second. An H atom that splits off an arriving molecule on a metal is assumed not to return. The layer is one packing in a small periodic cell, on an ideal slab, and a missing molecule repeats in every cell. A real layer has a range of gaps, and boundaries and dirt, and can spread aside to make room. A co-reactant can also change it, as by hydrolysing a silane's remaining ligands. So these numbers don't say whether a real film grows. No barrier in a layer has been checked against a measurement. Forty cases on layers were searched again, from another seed and with twice the effort. In r²SCAN+rVV10, 76 bound states moved by 0.06 eV on average (5% of the binding), and three were lower by 0.2 to 0.9 eV. 126 reactions' tops moved by 0.15 eV (13% of their mean distance from the gas's level): 12 were lower by 0.2 to 1.3 eV, and 14 higher by 0.2 to 1.0. So the fastest rate at 250 °C moved over a hundredfold on 17 of 75 faces. Both searches share their potentials and their rules for sites, and can miss the same path. These are calculated steps on ideal slabs, and no forecast of whether or where a film grows, even where the methods agree. A rule that we built on such steps called 22 of 50 published cases of selective deposition rightly (44%), where always saying “no selectivity” gets 25."], "members": [{"member": "BuSH [butanethiol]", "r²SCAN+rVV10": -0.41, "rev-vdW-DF2": -0.37, "optB88-vdW": -0.55}, {"member": "SiMe₃(NMe₂) [(dimethylamino)trimethylsilane]", "note": "It binds more strongly beyond a barrier to its entry.", "r²SCAN+rVV10": -0.55, "rev-vdW-DF2": -0.5, "optB88-vdW": -0.71}, {"member": "aniline", "r²SCAN+rVV10": -1.0, "rev-vdW-DF2": -0.78, "optB88-vdW": -0.91}], "agreement": {"margin": 0.1, "all methods": {"on_each_member's_sign": {"agree": 3, "disagree": 0}, "on_each_pair's_order": {"agree": 3, "disagree": 0}}, "rev-vdW-DF2 against r²SCAN+rVV10": {"on_each_member's_sign": {"agree": 3, "disagree": 0}, "on_each_pair's_order": {"agree": 3, "disagree": 0}, "mean_difference": 0.103, "mean_absolute_difference_as_percent_of_the_mean_size": 15.8, "mean_absolute_difference_in_changes_between_members_as_percent_of_their_mean_size": 30.5}, "optB88-vdW against r²SCAN+rVV10": {"on_each_member's_sign": {"agree": 3, "disagree": 0}, "on_each_pair's_order": {"agree": 3, "disagree": 0}, "mean_difference": -0.07, "mean_absolute_difference_as_percent_of_the_mean_size": 19.9, "mean_absolute_difference_in_changes_between_members_as_percent_of_their_mean_size": 42.4}}}, {"quantity": "the energy of the fastest reaction's top on the full layer, from the reactants, in eV", "methods_and_checks": ["Plane-wave PAW DFT on slabs in the DFT code. Learned potentials proposed the structures, r²SCAN+rVV10 converged them, and any other method is a single point on those. Energies have no zero-point terms. Each member has the fastest of its searched reactions, by transition-state theory at 250 °C and 10 Pa, so the sort can change along the series. A product can fall back until its by-product leaves, or until a further step uses it up, which is assumed to take a second. An H atom that splits off an arriving molecule on a metal is assumed not to return. The layer is one packing in a small periodic cell, on an ideal slab, and a missing molecule repeats in every cell. A real layer has a range of gaps, and boundaries and dirt, and can spread aside to make room. A co-reactant can also change it, as by hydrolysing a silane's remaining ligands. So these numbers don't say whether a real film grows. No barrier in a layer has been checked against a measurement. Forty cases on layers were searched again, from another seed and with twice the effort. In r²SCAN+rVV10, 76 bound states moved by 0.06 eV on average (5% of the binding), and three were lower by 0.2 to 0.9 eV. 126 reactions' tops moved by 0.15 eV (13% of their mean distance from the gas's level): 12 were lower by 0.2 to 1.3 eV, and 14 higher by 0.2 to 1.0. So the fastest rate at 250 °C moved over a hundredfold on 17 of 75 faces. Both searches share their potentials and their rules for sites, and can miss the same path. These are calculated steps on ideal slabs, and no forecast of whether or where a film grows, even where the methods agree. A rule that we built on such steps called 22 of 50 published cases of selective deposition rightly (44%), where always saying “no selectivity” gets 25."], "members": [{"member": "BuSH [butanethiol]", "note": "[C₄H₉S]* + HfCl₄ → Cl* + [C₄H₉S]HfCl₃, where the inhibitor's group is in square brackets. Its top is a constrained structure, and no saddle.", "r²SCAN+rVV10": 0.76, "rev-vdW-DF2": 1.2, "optB88-vdW": 1.21}, {"member": "SiMe₃(NMe₂) [(dimethylamino)trimethylsilane]", "note": "HfCl₄ → HfCl₄*, between the inhibitors. Its top is a constrained structure, and no saddle. Somewhere on its path inhibitors have moved across the face, with no barrier calculated for that.", "r²SCAN+rVV10": -0.32, "rev-vdW-DF2": -0.23, "optB88-vdW": -0.42}, {"member": "aniline", "note": "[C₆H₅N]H* + HfCl₄ → [C₆H₅N]HfCl₃* + HCl, where the inhibitor's group is in square brackets.", "r²SCAN+rVV10": 0.27, "rev-vdW-DF2": 0.49, "optB88-vdW": 0.37}], "agreement": {"margin": 0.1, "all methods": {"on_each_member's_sign": {"agree": 3, "disagree": 0}, "on_each_pair's_order": {"agree": 3, "disagree": 0}}, "rev-vdW-DF2 against r²SCAN+rVV10": {"on_each_member's_sign": {"agree": 3, "disagree": 0}, "on_each_pair's_order": {"agree": 3, "disagree": 0}, "mean_difference": 0.25, "mean_absolute_difference_as_percent_of_the_mean_size": 55.6, "mean_absolute_difference_in_changes_between_members_as_percent_of_their_mean_size": 32.4}, "optB88-vdW against r²SCAN+rVV10": {"on_each_member's_sign": {"agree": 3, "disagree": 0}, "on_each_pair's_order": {"agree": 3, "disagree": 0}, "mean_difference": 0.15, "mean_absolute_difference_as_percent_of_the_mean_size": 48.1, "mean_absolute_difference_in_changes_between_members_as_percent_of_their_mean_size": 50.9}}}, {"quantity": "the whole precursor's adsorption energy on the layer with one molecule missing, in eV", "methods_and_checks": ["Plane-wave PAW DFT on slabs in the DFT code. Learned potentials proposed the structures, r²SCAN+rVV10 converged them, and any other method is a single point on those. Energies have no zero-point terms. Each member has the fastest of its searched reactions, by transition-state theory at 250 °C and 10 Pa, so the sort can change along the series. A product can fall back until its by-product leaves, or until a further step uses it up, which is assumed to take a second. An H atom that splits off an arriving molecule on a metal is assumed not to return. The layer is one packing in a small periodic cell, on an ideal slab, and a missing molecule repeats in every cell. A real layer has a range of gaps, and boundaries and dirt, and can spread aside to make room. A co-reactant can also change it, as by hydrolysing a silane's remaining ligands. So these numbers don't say whether a real film grows. No barrier in a layer has been checked against a measurement. Forty cases on layers were searched again, from another seed and with twice the effort. In r²SCAN+rVV10, 76 bound states moved by 0.06 eV on average (5% of the binding), and three were lower by 0.2 to 0.9 eV. 126 reactions' tops moved by 0.15 eV (13% of their mean distance from the gas's level): 12 were lower by 0.2 to 1.3 eV, and 14 higher by 0.2 to 1.0. So the fastest rate at 250 °C moved over a hundredfold on 17 of 75 faces. Both searches share their potentials and their rules for sites, and can miss the same path. These are calculated steps on ideal slabs, and no forecast of whether or where a film grows, even where the methods agree. A rule that we built on such steps called 22 of 50 published cases of selective deposition rightly (44%), where always saying “no selectivity” gets 25."], "members": [{"member": "BuSH [butanethiol]", "r²SCAN+rVV10": -0.4, "rev-vdW-DF2": -0.37, "optB88-vdW": -0.55}, {"member": "SiMe₃(NMe₂) [(dimethylamino)trimethylsilane]", "r²SCAN+rVV10": -3.07, "rev-vdW-DF2": -2.61, "optB88-vdW": -2.7}, {"member": "aniline", "r²SCAN+rVV10": -3.5, "rev-vdW-DF2": -2.94, "optB88-vdW": -3.02}], "agreement": {"margin": 0.1, "all methods": {"on_each_member's_sign": {"agree": 3, "disagree": 0}, "on_each_pair's_order": {"agree": 3, "disagree": 0}}, "rev-vdW-DF2 against r²SCAN+rVV10": {"on_each_member's_sign": {"agree": 3, "disagree": 0}, "on_each_pair's_order": {"agree": 3, "disagree": 0}, "mean_difference": 0.35, "mean_absolute_difference_as_percent_of_the_mean_size": 15.1, "mean_absolute_difference_in_changes_between_members_as_percent_of_their_mean_size": 17.1}, "optB88-vdW against r²SCAN+rVV10": {"on_each_member's_sign": {"agree": 3, "disagree": 0}, "on_each_pair's_order": {"agree": 3, "disagree": 0}, "mean_difference": 0.233, "mean_absolute_difference_as_percent_of_the_mean_size": 14.3, "mean_absolute_difference_in_changes_between_members_as_percent_of_their_mean_size": 20.3}}}, {"quantity": "the energy of the fastest reaction's top on the layer with one molecule missing, from the reactants, in eV", "methods_and_checks": ["Plane-wave PAW DFT on slabs in the DFT code. Learned potentials proposed the structures, r²SCAN+rVV10 converged them, and any other method is a single point on those. Energies have no zero-point terms. Each member has the fastest of its searched reactions, by transition-state theory at 250 °C and 10 Pa, so the sort can change along the series. A product can fall back until its by-product leaves, or until a further step uses it up, which is assumed to take a second. An H atom that splits off an arriving molecule on a metal is assumed not to return. The layer is one packing in a small periodic cell, on an ideal slab, and a missing molecule repeats in every cell. A real layer has a range of gaps, and boundaries and dirt, and can spread aside to make room. A co-reactant can also change it, as by hydrolysing a silane's remaining ligands. So these numbers don't say whether a real film grows. No barrier in a layer has been checked against a measurement. Forty cases on layers were searched again, from another seed and with twice the effort. In r²SCAN+rVV10, 76 bound states moved by 0.06 eV on average (5% of the binding), and three were lower by 0.2 to 0.9 eV. 126 reactions' tops moved by 0.15 eV (13% of their mean distance from the gas's level): 12 were lower by 0.2 to 1.3 eV, and 14 higher by 0.2 to 1.0. So the fastest rate at 250 °C moved over a hundredfold on 17 of 75 faces. Both searches share their potentials and their rules for sites, and can miss the same path. These are calculated steps on ideal slabs, and no forecast of whether or where a film grows, even where the methods agree. A rule that we built on such steps called 22 of 50 published cases of selective deposition rightly (44%), where always saying “no selectivity” gets 25."], "members": [{"member": "BuSH [butanethiol]", "note": "HfCl₄ → HfCl₃* + Cl*. Its top is a constrained structure, and no saddle. Somewhere on its path inhibitors have moved across the face, with no barrier calculated for that.", "r²SCAN+rVV10": 0.45, "rev-vdW-DF2": 0.51, "optB88-vdW": 0.15}, {"member": "SiMe₃(NMe₂) [(dimethylamino)trimethylsilane]", "note": "HfCl₄ → HfCl₃* + Cl*.", "r²SCAN+rVV10": -2.88, "rev-vdW-DF2": -2.44, "optB88-vdW": -2.5}, {"member": "aniline", "note": "HfCl₄ → HfCl₃* + Cl*.", "r²SCAN+rVV10": -2.99, "rev-vdW-DF2": -2.41, "optB88-vdW": -2.48}], "agreement": {"margin": 0.1, "all methods": {"on_each_member's_sign": {"agree": 3, "disagree": 0}, "on_each_pair's_order": {"agree": 2, "disagree": 0, "too_close_to_tell": 1}}, "rev-vdW-DF2 against r²SCAN+rVV10": {"on_each_member's_sign": {"agree": 3, "disagree": 0}, "on_each_pair's_order": {"agree": 2, "disagree": 0, "too_close_to_tell": 1}, "mean_difference": 0.36, "mean_absolute_difference_as_percent_of_the_mean_size": 17.1, "mean_absolute_difference_in_changes_between_members_as_percent_of_their_mean_size": 15.1}, "optB88-vdW against r²SCAN+rVV10": {"on_each_member's_sign": {"agree": 3, "disagree": 0}, "on_each_pair's_order": {"agree": 2, "disagree": 0, "too_close_to_tell": 1}, "mean_difference": 0.197, "mean_absolute_difference_as_percent_of_the_mean_size": 18.8, "mean_absolute_difference_in_changes_between_members_as_percent_of_their_mean_size": 23.5}}}]}